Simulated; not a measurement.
{"material": "amorphous Ti₃₉Nb₂₅Ge₁₈La₁₈ oxide", "family": "optical oxide films and glasses", "design": {"base": "Ti", "second": "Nb", "second_percent": 25, "third": "La", "third_percent": 18, "fourth": "Ge", "fourth_percent": 18}, "nominal_atomic_percent": {"Ge": 5.93, "La": 5.93, "Nb": 8.24, "O": 67.05, "Ti": 12.85}, "method": "One cell of this glass, which learned potentials quenched from the melt and DFT then relaxed. One cell's values scatter about the glass's. Springs kept the hot anions from pairing. So fast a quench leaves more disorder than a real glass has, and the composition may really crystallise or unmix. VASP then calculated the cells in r²SCAN+rVV10 at one k-point, without spin. A cell counts as relaxed if no force is over 0.15 eV/Å. A learned potential proposes how the ions follow a strain or a field, and directions in which it slides are pinned. That can leave one cell's modulus a fifth too high. The moduli are Voigt's averages, an upper bound. Neighbours are counted within 1.32 times the cation's usual distance to its three nearest anions, and their means are over the cations. The mean bond length averages each kind of bond's median. The formation energy is from the elements' crystals and molecules, whose runs had their own cutoff and k-meshes, with no correction. The electrons' responses are plain r²SCAN's. The spectrum is of independent electrons on a finer mesh, with the empty bands raised by HSE06's shift. Tauc's line is fitted where α is 30,000 to 200,000 per cm, and no gap is given where it ends well below the cells' lowest transitions. The index is at 633 nm, from ε∞ in a finite field, with that spectrum's dispersion.", "check_against_measurements": {"summary": "Against measurements on dense films and bulk glasses of oxides and oxynitrides, this method's mean error, and its root-mean-square error in a change, were: density 1% low and 5% (45 cases); Young's modulus 18% low and 21% (29 cases); index 1% high and 3% (34 cases); dielectric constant κ 3% low and 37% (76 cases); Tauc gap 13% low and 23% (31 cases, and 1 with no value). Over amorphous materials of all sorts, they were 1% high and 2% for 50 bond lengths, and 1% high and 13% for 53 coordination numbers. No formation energy or thermal conductivity was compared.", "properties": {"density": {"bar": "met", "least_change_taken_as_resolved": "12%"}, "Young's modulus": {"bar": "missed, with an error in a change of 21% (23% among films), against a bar of 11% and 64% for predicting no change", "least_change_taken_as_resolved": "26%"}, "refractive index": {"bar": "missed, with an error in a change of 4.1% among films, against a bar of 3.5% and 19% for predicting no change", "least_change_taken_as_resolved": "7%"}, "dielectric constant κ": {"bar": "missed, with an error in a change of 37% (45% among films), against a bar of 15% and 90% for predicting no change", "least_change_taken_as_resolved": "57%"}, "Tauc gap": {"bar": "missed, with an error in a change of 23%, against a bar of 9% and 39% for predicting no change", "least_change_taken_as_resolved": "26%"}, "mean bond length": {"bar": "missed, with an error in a change of 2.7% among films, against a bar of 2% and 22% for predicting no change", "least_change_taken_as_resolved": "4%"}, "mean coordination number": {"bar": "missed, with an error in a change of 13% (15% among films), against a bar of 10% and 69% for predicting no change", "least_change_taken_as_resolved": "17%"}}}, "atoms_in_the_cell": {"Ge": 6, "La": 6, "Nb": 8, "O": 67, "Ti": 13}, "density_g_per_cm3": 4.51, "mean_coordination": 5.485, "mean_bond_length_angstrom": 2.054, "formation_energy_ev_per_atom": -2.989, "static_dielectric_constant": 21.556, "refractive_index": 2.097, "tauc_gap_ev": 4.489, "electronic_dielectric_constant": 4.21, "hse06_gap_between_levels_at_gamma_ev": 4.453, "failures": ["It gave no elastic constants. They came out unstable, which this method's noise can cause."], "structure_from_the_learned_potential": {"cubic_cell_side_angstrom": 11.09, "positions_angstrom": {"Ge": [[8.581, 7.899, 9.897], [3.856, 0.432, 5.391], [0.505, 9.797, 4.978], [3.993, 10.075, 10.72], [9.738, 5.052, 10.242], [4.089, 3.607, 2.96]], "La": [[4.142, 2.046, 8.946], [7.529, 2.679, 3.341], [9.2, 10.256, 1.47], [1.636, 5.603, 8.243], [1.845, 5.567, 4.328], [0.08, 1.611, 10.018]], "Nb": [[3.468, 8.058, 5.926], [9.196, 6.338, 2.777], [2.391, 3.74, 0.607], [5.264, 5.082, 9.258], [7.472, 5.444, 6.313], [9.095, 1.069, 5.957], [5.734, 8.084, 0.371], [7.481, 2.194, 10.625]], "O": [[6.342, 10.438, 7.392], [9.107, 4.705, 6.932], [5.105, 8.016, 7.061], [6.338, 6.161, 4.967], [5.779, 10.004, 10.865], [6.811, 2.176, 1.15], [3.899, 8.322, 10.796], [0.247, 6.265, 2.72], [8.723, 0.416, 7.751], [3.465, 4.745, 9.767], [5.484, 8.101, 2.154], [3.714, 4.217, 4.806], [2.13, 1.343, 7.901], [4.722, 5.257, 2.639], [3.607, 10.79, 9.193], [3.51, 10.141, 6.432], [2.904, 6.392, 6.475], [5.751, 6.412, 10.512], [8.622, 0.663, 10.516], [0.905, 7.071, 10.073], [7.329, 10.83, 2.636], [2.318, 3.667, 2.678], [6.708, 3.728, 5.768], [7.35, 0.856, 5.137], [10.035, 11.044, 4.92], [4.104, 3.163, 1.12], [9.953, 8.889, 10.312], [4.741, 10.828, 4.088], [7.638, 8.867, 8.754], [6.089, 3.617, 9.899], [0.933, 10.767, 6.422], [2.102, 5.622, 0.812], [8.846, 3.531, 10.489], [6.919, 9.045, 5.087], [10.347, 8.546, 5.17], [1.187, 8.542, 1.257], [9.67, 1.647, 2.503], [10.578, 7.738, 7.841], [2.063, 8.55, 8.029], [9.248, 4.237, 2.468], [2.224, 2.431, 10.318], [2.439, 1.363, 4.954], [10.609, 2.089, 6.886], [1.362, 3.65, 6.607], [7.658, 8.234, 0.267], [9.362, 8.122, 2.457], [9.11, 2.787, 5.129], [4.531, 3.981, 7.55], [5.216, 2.546, 3.772], [10.047, 6.026, 0.59], [4.171, 7.484, 4.344], [0.186, 5.784, 6.089], [4.666, 1.598, 6.454], [1.813, 8.526, 5.076], [8.675, 6.22, 9.432], [11.082, 4.362, 9.396], [0.782, 10.435, 9.191], [0.937, 10.397, 3.374], [3.129, 10.808, 0.945], [0.249, 0.092, 0.75], [6.356, 1.188, 9.363], [9.069, 6.067, 4.656], [8.138, 7.326, 6.712], [6.425, 5.672, 7.844], [0.498, 3.15, 0.936], [0.184, 3.704, 4.279], [7.332, 6.177, 2.496]], "Ti": [[10.548, 3.903, 5.977], [10.642, 3.101, 2.564], [4.913, 3.358, 5.846], [0.369, 8.544, 9.176], [5.669, 6.583, 3.341], [1.492, 10.263, 1.649], [7.374, 10.82, 8.761], [9.96, 7.154, 6.156], [1.355, 1.806, 6.392], [6.552, 10.557, 4.174], [6.728, 8.659, 6.874], [0.736, 6.784, 0.971], [2.152, 10.344, 7.929]]}}, "structure_relaxed_by_dft": {"cubic_cell_side_angstrom": 11.092, "positions_angstrom": {"Ge": [[8.623, 7.898, 9.861], [3.855, 0.442, 5.348], [0.468, 9.793, 4.96], [4.022, 10.031, 10.724], [9.755, 5.051, 10.226], [4.006, 3.594, 3.006]], "La": [[4.155, 1.988, 8.921], [7.565, 3.061, 3.368], [9.315, 10.307, 1.538], [1.668, 5.591, 8.197], [1.837, 5.652, 4.263], [0.108, 1.633, 9.965]], "Nb": [[3.478, 8.095, 5.902], [9.197, 6.325, 2.766], [2.407, 3.743, 0.567], [5.238, 5.041, 9.328], [7.434, 5.461, 6.407], [9.008, 1.091, 5.917], [5.769, 8.039, 0.395], [7.513, 2.19, 10.695]], "O": [[6.26, 10.458, 7.474], [9.119, 4.792, 6.936], [5.115, 8.016, 7.046], [6.342, 6.15, 5.0], [5.815, 9.93, 10.786], [6.95, 2.167, 1.267], [3.9, 8.285, 10.887], [0.221, 6.377, 2.71], [8.597, 0.536, 7.715], [3.421, 4.722, 9.838], [5.629, 8.059, 2.201], [3.584, 4.148, 4.841], [2.119, 1.311, 7.89], [4.556, 5.303, 2.735], [3.586, 10.74, 9.201], [3.535, 10.162, 6.417], [2.895, 6.413, 6.408], [5.716, 6.351, 10.589], [8.676, 0.68, 10.538], [0.953, 7.042, 10.052], [7.302, 10.577, 2.503], [2.23, 3.586, 2.643], [6.683, 3.747, 5.873], [7.347, 0.952, 4.927], [9.977, 11.0, 4.974], [4.108, 3.201, 1.166], [10.002, 8.864, 10.336], [4.718, 10.879, 4.006], [7.727, 8.912, 8.713], [6.073, 3.575, 9.966], [0.942, 10.753, 6.4], [2.089, 5.628, 0.891], [8.845, 3.544, 10.49], [6.907, 9.178, 5.127], [10.357, 8.492, 5.176], [1.177, 8.602, 1.185], [9.726, 1.673, 2.569], [10.569, 7.71, 7.855], [2.072, 8.528, 7.995], [9.447, 4.267, 2.441], [2.288, 2.384, 10.317], [2.415, 1.357, 4.926], [10.585, 2.039, 6.834], [1.317, 3.619, 6.713], [7.67, 8.147, 0.221], [9.238, 8.105, 2.454], [9.091, 2.863, 5.157], [4.483, 3.984, 7.591], [5.249, 2.652, 3.807], [10.065, 6.055, 0.561], [4.224, 7.548, 4.334], [0.212, 5.786, 6.066], [4.661, 1.607, 6.431], [1.832, 8.565, 5.011], [8.69, 6.209, 9.392], [0.01, 4.357, 9.374], [0.766, 10.413, 9.154], [0.789, 10.377, 3.312], [3.21, 10.801, 0.971], [0.349, 0.148, 0.711], [6.335, 1.159, 9.495], [9.076, 6.055, 4.639], [8.105, 7.345, 6.697], [6.38, 5.685, 7.931], [0.511, 3.147, 0.856], [0.236, 3.703, 4.324], [7.314, 5.882, 2.554]], "Ti": [[10.565, 3.907, 5.983], [10.784, 3.066, 2.563], [4.867, 3.379, 5.87], [0.39, 8.523, 9.168], [5.676, 6.541, 3.359], [1.543, 10.298, 1.636], [7.335, 10.835, 8.799], [9.944, 7.113, 6.174], [1.329, 1.783, 6.381], [6.544, 10.601, 4.056], [6.719, 8.712, 6.874], [0.743, 6.814, 0.934], [2.148, 10.327, 7.912]]}}, "run_times": ["melt and quench on the learned potential PET-MAD-S 1.6 (with VASP's single points, to correct its pressure), 6 runs (97 to 101 atoms): 4,426 to 6,460 s each on 4 vCPUs (Intel Xeon).", "r²SCAN+rVV10 relaxation in VASP, 6 runs (97 to 101 atoms): 1,289 to 3,923 s each on 16 vCPUs (AMD EPYC, Intel Xeon).", "r²SCAN response to a field in VASP, 4 runs (97 to 100 atoms): 2,088 to 4,459 s each on 16 vCPUs (AMD EPYC, Intel Xeon).", "r²SCAN response to a field in VASP (again, by damped steps, as the Born charges had missed their sum rule), 2 runs (100 atoms): 3,821 to 3,973 s each on 16 vCPUs (AMD EPYC).", "r²SCAN+rVV10 force constants in VASP, 4 runs (97 to 100 atoms): 1,602 to 2,103 s each on 16 vCPUs (AMD EPYC, Intel Xeon).", "r²SCAN+rVV10 elastic constants in VASP, 5 runs (97 to 101 atoms): 2,853 to 4,546 s each on 16 vCPUs (AMD EPYC, Intel Xeon).", "HSE06 levels in VASP, 4 runs (97 to 100 atoms): 332 to 606 s each on 16 vCPUs (AMD EPYC, Intel Xeon).", "r²SCAN optical spectrum in VASP, 4 runs (97 to 100 atoms): 713 to 1,117 s each on 16 vCPUs (AMD EPYC, Intel Xeon).", "r²SCAN+rVV10 elastic constants in VASP, with no result: 3,439 s on 16 vCPUs (AMD EPYC)."]}